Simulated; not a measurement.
{"formula": "SrCaPd4Sn2", "space_group": "P-6m2", "property": "Mössbauer parameters", "of": {"nucleus": "119Sn"}, "method": {"name": "r²SCAN", "program": "dft", "known_error": "In our tests its isomer shifts missed 27 measured ones by 0.12 mm/s on average, and its splittings were typically a quarter off, and too large for tin(II)."}, "notes": ["The parameters are for atoms at rest. Velocities are for the γ ray of 23.87 keV. The splitting has the sign of eQVzz, for the excited level's tabulated quadrupole moment Q of −132 mb (Stone, IAEA, INDC(NDS)-0833, 2021).", "The isomer shift is against CaSnO₃ or SnO₂, from the density at the nucleus by a straight line that is fitted to the measured shifts of 27 sites. How well it ranks similar crystals hasn't been tested.", "Spin–orbit coupling is left out, which can move the gradients at and beside Sn. In our tests it moved some heavy elements' by next to nothing, and Bi's in Bi₂Se₃ by over half."], "structure": {"cell": {"a": 4.592, "c": 9.77}, "sites": [["Sr", "1a", 0, 0, 0], ["Ca", "1d", "1/3", "2/3", 0.5], ["Pd", "2g", 0, 0, 0.3223], ["Pd", "2h", "1/3", "2/3", 0.2043], ["Sn", "2i", "2/3", "1/3", 0.2635]], "relaxed_in": "r²SCAN", "starting_structure": "a calculated one from the Open Quantum Materials Database"}, "values": {"sites": {"Sn": {"isomer_shift_mm_per_s": 1.67, "quadrupole_splitting_mm_per_s": -1.59, "Vzz_1e21_V_per_m2": 19.2, "asymmetry": 0, "Vzz_axis": "along c"}}}, "ground_state": {"method": "r²SCAN", "program": "dft", "energy_above_hull_meV_per_atom": 20, "magnetic_order": "none"}, "notes_on_the_results": {"notes": ["By Löwdin's projections, Sn's valence shell holds 1.36 s and 2.93 p electrons, of which the p orbital along the axis of Vzz holds 0.90 electrons, and the two across it 1.02 each on average. These counts move charge from anions to cations, so they compare only between sites with like neighbours, and to about 0.03 electron. In our tests an imbalance of under 0.2 electron followed the gradient poorly. In a few test crystals an s electron was worth about +3.6 mm/s of shift, and a p electron −0.4."]}, "run_times": {"this_property": ["r²SCAN single point with electric field gradients (8 atoms, 2,916 k-points): 17 s on 16 vCPUs (AMD EPYC).", "r²SCAN single point with electric field gradients (8 atoms, 1,372 k-points): 33 s on 4 vCPUs (AMD EPYC).", "r²SCAN single point (8 atoms, 605 k-points): 28 s on 4 vCPUs (AMD EPYC).", "Together these used 8.6 vCPU-minutes."]}}